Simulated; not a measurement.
{"formula": "ScZrCu2", "space_group": "Cmcm", "property": "orbital make-up of the electronic states", "method": {"name": "r²SCAN, with Löwdin's projections of the states", "program": "our DFT code", "known_error": "In our tests on 61 crystals, our DFT code and VASP agreed within 0.05 eV on a centre and 1 point on a share nine times in ten, but another choice of orbitals often changes a share by 10 to 60% of itself, and typically moves a centre by 0.1 eV, or by 0.3 for an early metal's d and 0.7 for a metal's p."}, "notes": ["Our DFT code projects the states on free atoms' orbitals, made orthogonal by Löwdin's method, and our own script averages over energy, so counts and shares are approximate.", "A shell's centre is the mean energy of the middle 80% of its filled states, over all its element's atoms, and its marks are the means around their 10% and 90% points. Its count includes its share of the bonds, so a formally empty shell has one too.", "Energies are from the Fermi level, and states are counted down to −12 eV, or −17 for Sc 3d and Zr 4d. A shell may have gaps between its marks, so its centre is a mean and needn't be a level. Weight in a distant band can pull a mark far out, and the centre too.", "Densities of states are of both spins, and are converged to about 5%, except beside narrow peaks and in dips. Those at the Fermi level are averaged over about 0.1 eV, so beside a steep edge they take in its tail.", "The rest of the states lies in shells that aren't named, such as most elements' outer s, or in no orbital, as between the atoms. Most metals' empty p shells aren't projected on, so their neighbours' counts and shares take in part of that weight.", "The d shell of Sc is wide enough to take in part of the neighbours' states, so its weight in the filled states and at the Fermi level can be too high."], "caution": "The crystal's structure or ground state is in some doubt; see the notes after the results.", "values": {"filled_shells": {"Sc 3d": {"electrons_per_atom": 2.0, "centre_eV": -1.78, "lower_mark_eV": -4.3, "upper_mark_eV": -0.2}, "Zr 4d": {"electrons_per_atom": 3.2, "centre_eV": -1.87, "lower_mark_eV": -4.4, "upper_mark_eV": -0.2}, "Cu 3d": {"electrons_per_atom": 9.6, "centre_eV": -3.5, "lower_mark_eV": -4.2, "upper_mark_eV": -2.8}}, "states_at_the_fermi_level_per_eV_per_atom": 0.61, "mean_states_per_eV_per_atom_in_ranges_from_the_fermi_level": {"−1.5 to 0 eV": 0.72, "−0.3 to 0 eV": 0.82, "0 to 0.3 eV": 0.69, "0 to 1.5 eV": 0.8}, "shares_at_the_fermi_level_percent": {"Zr 4d": 43, "Sc 3d": 27, "Cu 3d": 8, "the rest": 22}, "states_at_the_fermi_level_per_eV_per_atom_of_its_element": {"Sc 3d": 0.66, "Zr 4d": 1.05, "Cu 3d": 0.092}}, "structure": {"cell": {"a": 3.196, "b": 20.103, "c": 4.29}, "sites": [["Sc", "4c", 0, 0.0541, 0.25], ["Zr", "4c", 0, 0.8037, 0.25], ["Cu", "4c", 0, 0.4181, 0.25], ["Cu", "4c", 0, 0.6612, 0.25]], "relaxed_in": "r²SCAN", "starting_structure": "a calculated one from the Alexandria database"}, "ground_state": {"method": "r²SCAN", "program": "our DFT code", "energy_above_hull_meV_per_atom": 35, "magnetic_order": "ferromagnetic", "kind_of_order_is_decided_in_this_method": false}, "notes_on_the_results": {"notes": ["Within 1.5 eV of the Fermi level the density of states, per eV and atom and averaged over about 0.1 eV, is highest (1.09) at +0.75 eV. Within 1.5 eV of the Fermi level it is lowest (0.42) at the lower end of that range.", "The remaining notes are on the crystal's structure and ground state.", "The magnetic order is undecided, since the lowest states are too close to rank with confidence. DFT often gives a metal weak moments that the real one lacks, so this one's may not be real."]}, "run_times": {"this_property": ["Our DFT code, r²SCAN single point with density of states (8 atoms, 968 k-points, 6,615-point k-mesh for the density of states, spin-polarised): 4.6 min on 16 vCPUs (Intel Xeon)."]}}